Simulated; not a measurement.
{"formula": "Fe2TeO6", "space_group": "P4_2/mnm", "property": "refractive index and optical absorption", "method": {"name": "r²SCAN+U by independent particles, moved to HSE06's gap, without excitons, local fields, phonons or spin–orbit coupling", "program": "dft", "known_error": "We have no test on magnets, and in our tests on 54 other crystals with direct gaps over 1.2 eV, it missed the refractive index measured below the gap by 3% on average."}, "notes": ["In a magnet one shift for all transitions is crude, and those within an ion's own shell, which colour many such crystals, are missing. If p, d or f levels of Te form a band edge, spin–orbit coupling mixes them, which can brighten a weak or forbidden transition, though not one that parity forbids, and can shrink the spread between polarisations.", "The onsets share the error of HSE06's gap. In our tests on 44 magnetic insulators of 3d metals, HSE06 missed the measured gap, mostly an edge of absorption, by 0.7 eV on average, and was usually too wide.", "The remaining notes are on the crystal's structure and ground state.", "In our tests on oxides, the gap in r²SCAN with a U missed measured ones by 0.5 eV on average, and was about as often too wide as too narrow.", "r²SCAN+U can choose the wrong magnetic order, or give one to a crystal that really has none."], "values": {"refractive_index_at_long_wavelengths": 2.16, "electronic_permittivity": 4.67, "refractive_index_at_589_nm": 2.25, "refractive_index_at_589_nm_by_polarisation": {"across c": 2.21, "along c": 2.34}, "birefringence_at_long_wavelengths": 0.122, "birefringence_at_589_nm": 0.129, "abbe_number": 17, "onset_of_direct_absorption_at_1_per_μm_eV": 3.55, "onset_above_band_gap_eV": 0.24, "onset_of_direct_absorption_at_10_per_μm_eV": 3.96, "direct_absorption_at_589_nm_per_μm": 0, "efficiency_of_an_ideal_solar_cell_0.5_μm_thick_by_direct_absorption_percent": 1.0}, "structure": {"cell": {"a": 4.618, "c": 9.125}, "sites": [["Fe", "4e", 0, 0, 0.3348], ["Te", "2a", 0, 0, 0], ["O", "4f", 0.2961, 0.2961, 0], ["O", "8j", 0.3077, 0.3077, 0.3396]], "relaxed_in": "r²SCAN+U (U = 2.5 eV on Fe)", "starting_structure": "a measured one from the Crystallography Open Database"}, "ground_state": {"method": "r²SCAN+U", "program": "dft", "energy_above_hull_meV_per_atom": 0, "magnetic_order": "antiferromagnetic"}, "notes_on_the_results": {"notes": ["Every transition is moved up by 1.04 eV, which makes the least direct gap 3.34 eV, as in HSE06. The band gap in HSE06 is 3.31 eV, and without phonons nothing is absorbed between the two.", "The transition across r²SCAN+U's least direct gap, at Γ, is forbidden or nearly so: its Kane energy 2|p|²/m is under 0.01 eV. The first transition at that point whose mean Kane energy is 1 eV or more lies 1.45 eV higher.", "Some polarisation reaches 1 per μm at 3.54 eV, and at 3.66 eV all of them do, a spread of 0.13 eV. By axis, it is first reached at 3.54 eV across c and 3.66 eV along c.", "Up to 10 eV, the mean ε₂, smoothed, has peaks of 6.1 at 5.0 eV, 4.5 at 6.2 eV and 3.0 at 9.7 eV."]}, "run_times": {"this_property": ["HSE06 single point with band energies (18 atoms, 75 k-points, bands at 5 k-points, spin-polarised): 7.3 min on 16 vCPUs (Intel Xeon).", "r²SCAN+U single point with independent-particle optics, 2 runs (18 atoms, 192 k-points, spin-polarised): 60 s (1 k-point for the optics, 45 empty bands) and 21 min (67 empty bands) on 4 vCPUs (AMD EPYC).", "Together these used 3.5 vCPU-hours."]}}